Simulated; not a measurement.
{"material": "amorphous SiO₂/largely crystalline HfO₂ with an oxide layer of 50% La and 50% Na", "family": "dipole layers between amorphous silica and largely crystalline hafnia", "design": {"dopant": "Na", "codopant": "La", "share": 50}, "added_cations_1e14_per_cm2": {"La": 3.63, "Na": 3.63}, "method": "Learned potentials made this structure. NEP89 quenched the two films, and PET-MAD relaxed them, and then, with every mass set to 25 u, melted the middle of the stack at 5000 K, held it at 3200 K for 4.5 ps, cooled it to 1400 K in 9 ps and then to 100 K, and relaxed it. r²SCAN at 500 eV (PAW, Γ point, dipole correction) then relaxed it for up to 12 steps, towards 0.12 eV/Å. Atoms tagged 0 stayed where the potentials put them, and those tagged 2 moved as one body. The undoped stacks' and crystalline oxides' values were calculated beforehand in the DFT code, with the same PAW files. A threshold shift is the vacuum step of a blank, which is the same stack with a layer of HfO₂, less this stack's.", "check_against_measurements": "This method missed its check: for six elements, differences between mean shifts were 0.32 V off, where 0.25 was allowed and predicting no change gives 0.44. That supports a large change's direction, and not its size. The other quantities are unchecked. No measured shift was compared for Na.", "limits": "There is no silicon channel, gate metal or fixed charge, and the layer was put at the interface by hand. The potentials have no explicit long-range electrostatics. PET-MAD's energies favour large dipoles more than r²SCAN's do, so it probably exaggerates differences between layers. The slab's free faces can set its gap. The melt's height is fixed by an assumed volume for each oxide, which the added thickness mostly repeats.", "note": "This is one small glass. Its step scatters from glass to glass by 0.6 to 1.2 V, depending on the layer, so only the mean of many is a prediction. A state's shares are as the DFT code divides it among the atoms, and another division would give other shares.", "zero_of_the_shifts": "The blank only adds HfO₂ to HfO₂, which should shift nothing, yet its vacuum step lies 0.26 ± 0.05 V from that of the stack with no layer, for an unknown cause. So the zero of these shifts is unsure by about that much, and those from the blank were mostly more negative than the measured ones.", "threshold_shift_of_all_cells_V": {"mean": -1.167, "standard_error": 0.083, "cells": 125, "mean_from_the_stack_with_no_layer": -0.897}, "r2SCAN": {"vacuum_step_hafnia_less_silica_eV": 0.108, "slab_gap_eV": 3.524, "highest_filled_state_shares": {"O": 0.96, "Si": 0.0, "Hf": 0.04, "La": 0.0, "Na": 0.0}, "lowest_empty_state_shares": {"O": 0.39, "Si": 0.07, "Hf": 0.06, "La": 0.46, "Na": 0.02}, "threshold_shift_V": -1.667, "largest_force_left_eV_per_angstrom": 0.076, "dopants": {"La": {"effective_coordination_number": 4.86, "oxygen_bond_angstrom": 2.427, "share_of_its_oxygens_on_Si": 0.75, "share_of_its_oxygens_on_Hf": 0.35}, "Na": {"effective_coordination_number": 4.01, "oxygen_bond_angstrom": 2.423, "share_of_its_oxygens_on_Si": 0.29, "share_of_its_oxygens_on_Hf": 0.79}}, "Si_O_Si_bridges": 41, "oxygens_on_one_Si": 14, "O_O_bonds": 0}, "structure_from_the_learned_potentials": {"cell_angstrom": [10.5, 10.5, 29.0], "elements": "O O Si O O O O Si Si O O Si O O O Si O O Si Si Si O O Si O O O Si O O Si Si O O O O O Si Si O O O Si Si O O Si O O Si O O O O O O O O O Si O Si Si O O O O Si Si O O Si O Hf O Hf O Hf Hf O O Hf Hf O O O O Hf O O O O O O O Hf O Hf O Hf O Hf O O Hf O O Hf O O O Hf O Hf O O O O O Hf O O O Hf O O O O Hf Hf O Hf Hf Hf O O O Hf O O O O O Hf O La Na La Na O O O Na La O O O O Na La", "tags": "0111010001010011100100100000110011000100101011101110101000011010111101111122111211212222112221121111121221112222222211111211121212211212222112221111111111111111", "positions_angstrom": [[2.293, 9.936, 7.267], [6.106, 9.024, 14.878], [4.491, 1.872, 11.458], [2.513, 5.566, 10.942], [10.026, 10.475, 7.472], [9.29, 8.725, 11.11], [7.614, 9.796, 6.163], [3.198, 8.731, 6.673], [0.568, 2.601, 8.74], [2.934, 3.327, 13.806], [9.346, 1.275, 5.375], [2.156, 2.129, 13.04], [1.461, 1.271, 8.748], [9.196, 4.045, 5.507], [5.658, 2.266, 12.464], [6.568, 6.269, 9.912], [5.848, 6.377, 16.078], [6.15, 9.936, 8.319], [1.002, 10.329, 8.167], [0.852, 6.968, 13.983], [3.392, 6.002, 7.549], [3.493, 7.612, 7.826], [7.078, 9.231, 12.52], [0.441, 7.893, 5.872], [5.853, 1.203, 6.357], [0.282, 7.858, 7.514], [1.754, 5.787, 7.615], [6.083, 5.442, 6.814], [6.956, 7.879, 10.186], [4.868, 0.62, 10.486], [0.398, 6.431, 8.324], [9.341, 2.633, 6.296], [7.792, 5.405, 10.554], [3.812, 3.227, 10.75], [2.081, 8.043, 5.6], [0.166, 2.857, 7.198], [4.703, 9.292, 6.191], [2.984, 4.307, 9.851], [6.062, 10.117, 6.702], [10.09, 9.16, 5.291], [2.409, 6.514, 13.93], [6.029, 2.026, 8.818], [1.227, 6.566, 11.226], [9.2, 10.286, 6.067], [0.805, 9.378, 9.433], [1.549, 3.754, 9.331], [10.293, 1.822, 11.444], [9.614, 5.577, 7.729], [9.173, 2.074, 12.601], [3.826, 2.848, 15.153], [9.941, 2.353, 9.94], [6.267, 6.156, 8.257], [0.273, 6.232, 12.524], [4.55, 5.86, 6.348], [1.092, 2.7, 11.962], [10.116, 6.56, 5.361], [7.469, 5.895, 6.041], [5.995, 3.833, 6.818], [8.076, 2.392, 7.276], [6.156, 0.538, 9.499], [3.222, 1.164, 12.283], [9.087, 5.544, 6.152], [7.684, 9.051, 11.003], [3.85, 4.76, 8.519], [0.323, 0.267, 11.564], [3.022, 3.14, 16.514], [5.25, 5.888, 10.785], [0.296, 9.277, 10.93], [6.465, 2.39, 7.3], [7.46, 0.048, 10.358], [0.31, 6.474, 9.907], [6.253, 8.163, 13.489], [5.005, 4.534, 17.923], [8.476, 1.173, 17.215], [4.684, 0.552, 21.699], [8.176, 1.814, 23.278], [0.898, 10.274, 17.559], [3.53, 3.249, 18.507], [6.438, 4.528, 16.385], [6.422, 2.965, 23.707], [6.703, 7.095, 19.267], [4.97, 8.12, 16.704], [9.922, 4.399, 22.176], [9.934, 9.584, 20.059], [4.684, 5.802, 21.694], [9.929, 0.523, 23.652], [1.173, 0.557, 21.695], [4.678, 7.061, 23.275], [4.714, 7.948, 12.948], [5.002, 9.856, 17.664], [9.932, 8.214, 23.705], [8.18, 8.53, 21.892], [4.681, 8.528, 21.887], [6.449, 4.611, 20.085], [9.58, 1.618, 18.888], [4.677, 1.814, 23.278], [7.89, 4.5, 14.933], [4.922, 5.902, 19.517], [0.662, 4.856, 17.39], [8.156, 8.772, 19.372], [9.294, 7.158, 19.067], [1.174, 1.814, 23.277], [10.347, 6.513, 15.17], [1.173, 3.281, 21.886], [1.175, 7.065, 23.272], [8.219, 4.768, 17.579], [1.713, 2.299, 19.006], [10.082, 2.023, 14.525], [6.433, 0.523, 23.65], [4.676, 3.276, 21.883], [2.926, 5.772, 23.638], [9.929, 9.651, 22.179], [8.172, 5.807, 21.695], [2.925, 4.395, 22.173], [8.174, 3.28, 21.888], [1.168, 5.805, 21.692], [4.039, 7.146, 18.226], [3.217, 4.66, 19.899], [6.461, 9.7, 20.096], [9.675, 4.809, 15.988], [8.184, 9.752, 17.672], [2.926, 8.212, 23.704], [4.177, 1.27, 15.006], [4.699, 10.45, 19.51], [9.826, 4.442, 20.004], [6.427, 5.772, 23.651], [8.777, 0.671, 15.226], [6.426, 8.213, 23.709], [0.092, 3.34, 18.568], [6.432, 9.647, 22.181], [8.184, 0.556, 21.697], [0.894, 0.306, 19.364], [8.15, 5.585, 19.497], [6.425, 4.398, 22.178], [10.343, 3.949, 14.276], [9.924, 2.966, 23.705], [2.926, 0.522, 23.646], [8.178, 7.062, 23.279], [2.925, 2.963, 23.703], [9.889, 2.681, 16.529], [6.908, 2.178, 16.59], [1.178, 8.531, 21.881], [9.923, 5.773, 23.648], [2.929, 9.647, 22.178], [4.658, 1.807, 19.007], [8.495, 5.046, 12.649], [0.951, 7.026, 19.797], [6.444, 1.038, 14.425], [2.575, 5.942, 16.468], [2.785, 9.938, 19.936], [0.769, 8.576, 14.027], [5.124, 3.8, 14.958], [2.94, 0.197, 16.712], [4.512, 5.591, 12.861], [1.476, 8.193, 11.47], [6.907, 6.686, 13.317], [1.367, 1.212, 14.137], [3.341, 8.527, 15.75], [10.158, 8.946, 16.144], [2.931, 9.254, 13.705]]}, "structure_after_r2SCAN": {"cell_angstrom": [10.5, 10.5, 29.0], "elements": "O O Si O O O O Si Si O O Si O O O Si O O Si Si Si O O Si O O O Si O O Si Si O O O O O Si Si O O O Si Si O O Si O O Si O O O O O O O O O Si O Si Si O O O O Si Si O O Si O Hf O Hf O Hf Hf O O Hf Hf O O O O Hf O O O O O O O Hf O Hf O Hf O Hf O O Hf O O Hf O O O Hf O Hf O O O O O Hf O O O Hf O O O O Hf Hf O Hf Hf Hf O O O Hf O O O O O Hf O La Na La Na O O O Na La O O O O Na La", "tags": "0111010001010011100100100000110011000100101011101110101000011010111101111122111211212222112221121111121221112222222211111211121212211212222112221111111111111111", "positions_angstrom": [[2.293, 9.936, 7.267], [6.147, 9.052, 14.826], [4.461, 1.839, 11.398], [2.508, 5.556, 10.934], [10.026, 10.475, 7.472], [9.286, 8.697, 11.052], [7.614, 9.796, 6.163], [3.198, 8.731, 6.673], [0.568, 2.601, 8.74], [2.906, 3.345, 13.672], [9.346, 1.275, 5.375], [2.11, 2.147, 12.933], [1.461, 1.271, 8.748], [9.196, 4.045, 5.507], [5.65, 2.186, 12.387], [6.548, 6.267, 9.915], [5.674, 6.391, 15.795], [6.15, 9.936, 8.319], [1.002, 10.329, 8.167], [0.776, 7.044, 13.902], [3.392, 6.002, 7.549], [3.493, 7.612, 7.826], [7.102, 9.267, 12.484], [0.441, 7.893, 5.872], [5.853, 1.203, 6.357], [0.282, 7.858, 7.514], [1.754, 5.787, 7.615], [6.083, 5.442, 6.814], [6.927, 7.882, 10.176], [4.836, 0.577, 10.43], [0.398, 6.431, 8.324], [9.341, 2.633, 6.296], [7.797, 5.399, 10.463], [3.802, 3.194, 10.694], [2.081, 8.043, 5.6], [0.166, 2.857, 7.198], [4.703, 9.292, 6.191], [2.977, 4.303, 9.848], [6.062, 10.117, 6.702], [10.09, 9.16, 5.291], [2.338, 6.603, 13.868], [6.029, 2.026, 8.818], [1.234, 6.567, 11.208], [9.2, 10.286, 6.067], [0.815, 9.368, 9.416], [1.541, 3.763, 9.316], [10.24, 1.819, 11.393], [9.614, 5.577, 7.729], [9.139, 2.095, 12.55], [3.792, 2.831, 15.01], [9.897, 2.338, 9.882], [6.267, 6.156, 8.257], [0.236, 6.26, 12.468], [4.55, 5.86, 6.348], [1.046, 2.713, 11.86], [10.116, 6.56, 5.361], [7.469, 5.895, 6.041], [5.995, 3.833, 6.818], [8.076, 2.392, 7.276], [6.155, 0.538, 9.495], [3.157, 1.156, 12.179], [9.087, 5.544, 6.152], [7.685, 9.05, 10.97], [3.85, 4.76, 8.519], [0.277, 0.269, 11.514], [2.984, 3.108, 16.367], [5.243, 5.868, 10.791], [0.286, 9.268, 10.908], [6.465, 2.39, 7.3], [7.476, 0.053, 10.324], [0.312, 6.46, 9.896], [6.257, 8.198, 13.432], [4.938, 4.625, 17.739], [8.422, 1.274, 17.136], [4.618, 0.685, 21.503], [8.11, 1.947, 23.082], [0.8, 10.39, 17.368], [3.486, 3.332, 18.343], [6.367, 4.59, 16.23], [6.356, 3.098, 23.511], [6.62, 7.212, 19.036], [4.939, 8.183, 16.569], [9.856, 4.532, 21.98], [9.882, 9.682, 19.868], [4.617, 5.934, 21.498], [9.862, 0.656, 23.456], [1.106, 0.69, 21.499], [4.612, 7.194, 23.08], [4.709, 8.03, 12.91], [4.941, 9.933, 17.507], [9.865, 8.347, 23.509], [8.113, 8.663, 21.696], [4.614, 8.661, 21.691], [6.387, 4.729, 19.886], [9.542, 1.723, 18.785], [4.61, 1.947, 23.082], [7.845, 4.52, 14.787], [4.856, 5.993, 19.345], [0.632, 4.925, 17.245], [8.093, 8.872, 19.221], [9.229, 7.268, 18.872], [1.107, 1.947, 23.081], [10.258, 6.6, 15.075], [1.106, 3.414, 21.69], [1.109, 7.198, 23.076], [8.124, 4.909, 17.394], [1.687, 2.375, 18.854], [10.064, 2.081, 14.471], [6.366, 0.656, 23.454], [4.609, 3.408, 21.688], [2.859, 5.905, 23.442], [9.862, 9.784, 21.983], [8.105, 5.94, 21.499], [2.858, 4.528, 21.977], [8.107, 3.413, 21.692], [1.101, 5.938, 21.496], [3.951, 7.209, 18.038], [3.151, 4.76, 19.712], [6.401, 9.818, 19.906], [9.627, 4.879, 15.882], [8.112, 9.852, 17.524], [2.86, 8.345, 23.508], [4.127, 1.252, 14.849], [4.644, 10.562, 19.341], [9.746, 4.556, 19.818], [6.36, 5.905, 23.455], [8.744, 0.742, 15.155], [6.36, 8.346, 23.513], [0.07, 3.426, 18.45], [6.365, 9.78, 21.985], [8.118, 0.689, 21.501], [0.846, 0.402, 19.186], [8.088, 5.704, 19.32], [6.358, 4.532, 21.982], [10.317, 4.001, 14.181], [9.857, 3.098, 23.509], [2.86, 0.655, 23.45], [8.111, 7.194, 23.084], [2.858, 3.096, 23.507], [9.834, 2.77, 16.44], [6.859, 2.266, 16.474], [1.112, 8.664, 21.686], [9.856, 5.906, 23.452], [2.863, 9.78, 21.982], [4.636, 1.913, 18.832], [8.487, 5.048, 12.566], [0.875, 7.222, 19.642], [6.429, 1.032, 14.357], [2.462, 6.18, 16.442], [2.725, 10.038, 19.731], [0.666, 8.65, 13.885], [5.09, 3.782, 14.809], [2.887, 0.25, 16.6], [4.485, 5.673, 12.918], [1.487, 8.192, 11.42], [6.899, 6.727, 13.218], [1.328, 1.248, 14.046], [3.31, 8.615, 15.63], [9.972, 9.066, 15.979], [2.859, 9.329, 13.609]]}, "run_times": ["melt and quench of 2 cells with the learned potential PET-MAD, 64 runs (160 atoms): 2,275 to 6,032 s each on 4 vCPUs (AMD EPYC, Intel Xeon).", "r²SCAN relaxation, 125 runs (160 atoms): 146 to 963 s each on 16 vCPUs (AMD EPYC, Intel Xeon).", "HSE06 single point, 4 runs (160 atoms): 442 to 851 s each on 16 vCPUs (AMD EPYC, Intel Xeon)."]}